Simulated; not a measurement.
{"formula": "Ca4PS2", "space_group": "Cmcm", "property": "orbital make-up of the electronic states", "method": {"name": "r²SCAN+rVV10, with Löwdin's projections of the states", "program": "our DFT code", "known_error": "In our tests on 61 crystals, our DFT code and VASP agreed within 0.05 eV on a centre and 1 point on a share nine times in ten, but another choice of orbitals often changes a share by 10 to 60% of itself, and typically moves a centre by 0.1 eV, or by 0.3 for an early metal's d and 0.7 for a metal's p."}, "notes": ["Our DFT code projects the states on free atoms' orbitals, made orthogonal by Löwdin's method, and our own script averages over energy, so counts and shares are approximate.", "A shell's centre is the mean energy of the middle 80% of its filled states, over all its element's atoms, and its marks are the means around their 10% and 90% points. Its count includes its share of the bonds, so a formally empty shell has one too.", "Energies are from the valence-band top, and states are counted down to −17 eV. A shell may have gaps between its marks, so its centre is a mean and needn't be a level. Weight in a distant band can pull a mark far out, and the centre too.", "The shares of the highest filled and the lowest empty state are means over any states that are degenerate with them. Those within 0.3 eV can differ, since a flatter band nearby can outweigh that state.", "The rest of the states lies in shells that aren't named, such as most elements' outer s, or in no orbital, as between the atoms. Most metals' empty p shells aren't projected on, so their neighbours' counts and shares take in part of that weight.", "The empty d shell of Ca is projected on for the shares, and not for the counts.", "The d shell of Ca is wide enough to take in part of the neighbours' states, so its weight in the filled states can be too high.", "The remaining notes are on the crystal's structure and ground state.", "r²SCAN+rVV10 can choose the wrong magnetic order, or give one to a crystal that really has none."], "values": {"filled_shells": {"P 3p": {"electrons_per_atom": 4.9, "centre_eV": -2.23, "lower_mark_eV": -3.0, "upper_mark_eV": -1.6}, "S 3p": {"electrons_per_atom": 5.4, "centre_eV": -4.19, "lower_mark_eV": -5.0, "upper_mark_eV": -3.4}}, "shares_within_0.3_eV_of_the_valence_band_top_percent": {"Ca 3d": 59, "P 3p": 5, "S 3p": 4, "the rest": 32}, "shares_within_0.3_eV_of_the_conduction_band_bottom_percent": {"Ca 3d": 86, "P 3p": 1, "S 3p": 1, "the rest": 12}, "shares_of_the_highest_filled_state_percent": {"Ca 3d": 54, "P 3p": 8, "S 3p": 5, "the rest": 32}, "shares_of_the_lowest_empty_state_percent": {"Ca 3d": 85, "the rest": 15}}, "structure": {"cell": {"a": 4.02, "b": 13.038, "c": 13.349}, "sites": [["Ca", "4a", 0, 0, 0], ["Ca", "4c", 0, 0.4547, 0.25], ["Ca", "8f", 0, 0.274, 0.6276], ["P", "4c", 0, 0.1131, 0.25], ["S", "8f", 0, 0.3661, 0.0581]], "relaxed_in": "r²SCAN+rVV10", "starting_structure": "a calculated one from the Alexandria database"}, "ground_state": {"method": "r²SCAN+rVV10", "program": "our DFT code", "energy_above_hull_meV_per_atom": 83, "magnetic_order": "antiferromagnetic"}, "notes_on_the_results": {"notes": ["The remaining notes are on the crystal's structure and ground state.", "Each spin is spread over several atoms or lies between them. The spin density's absolute value adds up to 0.89 μB per formula unit, and the moments within atomic spheres, without their signs, to 0.20. The state that counts as parallel spins has a net moment of 1.00 μB per formula unit."]}, "run_times": {"this_property": ["Our DFT code, r²SCAN+rVV10 single point with density of states, 2 runs (28 atoms, 63 k-points, 350-point k-mesh for the density of states, spin-polarised): 2.0 to 2.5 min each on 16 vCPUs (Intel Xeon).", "Of these, the runs added for the analysis of the shells (methods run: r²SCAN+rVV10) used 32 vCPU-minutes.", "A calculation may also rest on runs that weren't added for it."]}}